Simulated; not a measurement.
{"formula": "K2HgSnSe4", "space_group": "I-42m", "property": "Raman spectrum", "method": {"name": "harmonic modes at Γ, from force constants by displacements in r²SCAN+rVV10, and Born charges and Raman tensors by perturbation theory in r²SCAN, with Placzek's formula for a powder's areas at 532 nm and 300 K, off resonance", "program": "The DFT code, with our own scripts for the modes, their symmetries and their areas", "known_error": "In our tests on 40 insulators, half of 110 measured Raman lines were met within 1.4%, and nine in ten within 7%; the line of largest area was the one that is measured strongest in 8 of 10 crystals (whose spectra we took from memory), and no efficiency was set against a measured one."}, "notes": ["Strongest means of largest area. Widths aren't calculated, and a narrow line may stand taller.", "Only a few kinds of bond are examined in naming a mode's motion, so it may also stretch others.", "Stability away from Γ wasn't calculated.", "The values leave out spin–orbit coupling.", "The remaining notes are on the crystal's structure and ground state.", "The gap in r²SCAN+rVV10 is typically 20 to 30% too narrow, by our tests."], "caution": "Some of these results are doubtful; see the notes after them.", "structure": {"cell": {"a": 8.007, "c": 6.994}, "sites": [["K", "4c", 0, 0.5, 0], ["Hg", "2a", 0, 0, 0], ["Sn", "2b", 0, 0, 0.5], ["Se", "8i", 0.1743, 0.1743, 0.2685]], "relaxed_in": "r²SCAN+rVV10", "starting_structure": "a measured one from the Crystallography Open Database"}, "values": {"lines_allowed_by_symmetry": 13, "strongest_line_cm-1": 190, "strongest_line_percent_of_area": 54, "strongest_line_efficiency_1e-9_per_cm_per_sr": 5700, "total_efficiency_1e-9_per_cm_per_sr": 10000, "lines": [{"frequency_cm-1": 36, "symmetry": "E", "area_percent_of_strongest": null, "kinetic_energy_and_motion": "Hg 61%, Se 20%, Sn 15%"}, {"frequency_cm-1": 79, "symmetry": "E", "area_percent_of_strongest": "<1", "kinetic_energy_and_motion": "K 61%, Se 26%"}, {"frequency_cm-1": 83, "symmetry": "B2", "area_percent_of_strongest": "<1", "kinetic_energy_and_motion": "K 81%, Hg 18%"}, {"frequency_cm-1": 97, "symmetry": "E", "area_percent_of_strongest": 24, "kinetic_energy_and_motion": "Se 46%, K 39%"}, {"frequency_cm-1": 99, "symmetry": "B1", "area_percent_of_strongest": "<1", "kinetic_energy_and_motion": "Se 100%"}, {"frequency_cm-1": 100, "symmetry": "B2", "area_percent_of_strongest": 4, "kinetic_energy_and_motion": "Hg 35%, Se 34%, Sn 26%"}, {"frequency_cm-1": 124, "symmetry": "E", "area_percent_of_strongest": 29, "kinetic_energy_and_motion": "Se 75%, K 18%; stretches Hg–Se"}, {"frequency_cm-1": 138, "symmetry": "E", "area_percent_of_strongest": 2, "kinetic_energy_and_motion": "K 66%, Se 33%"}, {"frequency_cm-1": 143, "symmetry": "A1", "area_percent_of_strongest": 8, "kinetic_energy_and_motion": "Se 100%; stretches Hg–Se"}, {"frequency_cm-1": 144, "symmetry": "B2", "area_percent_of_strongest": "<1", "kinetic_energy_and_motion": "Se 67%, Hg 16%; stretches Hg–Se"}, {"frequency_cm-1": 190, "symmetry": "A1", "area_percent_of_strongest": 100, "kinetic_energy_and_motion": "Se 100%; stretches Sn–Se"}, {"frequency_cm-1": 224, "symmetry": "E", "area_percent_of_strongest": 10, "kinetic_energy_and_motion": "Se 56%, Sn 43%; stretches Sn–Se"}, {"frequency_cm-1": 240, "symmetry": "B2", "area_percent_of_strongest": 6, "kinetic_energy_and_motion": "Se 54%, Sn 43%; stretches Sn–Se"}], "optical_modes_by_where_symmetry_allows_them": {"Raman": "2A1 + B1", "Raman and infrared": "4B2 + 6E", "neither Raman nor infrared": "2A2"}, "mean_electronic_permittivity": 5.95}, "ground_state": {"method": "r²SCAN+rVV10", "program": "dft", "energy_above_hull_meV_per_atom": 0, "magnetic_order": "none"}, "notes_on_the_results": {"notes": ["Its lines under 50 cm⁻¹ aren't counted among the strongest, in the shares or in the efficiencies. They lie close to the laser's own line, and their areas go nearly as the inverse square of an unsure frequency. As calculated, and in percent of the strongest line above 50 cm⁻¹, the area is 38 at 36 cm⁻¹.", "In the vibration at 190 cm⁻¹, with the largest move of an atom taken as 0.1 Å, the first-order changes of length include +0.10 Å for Sn–Se (2.55 Å long), +0.03 Å for Hg–Se (2.72 Å long) and −0.05 to 0.00 Å for K–Se (3.37 to 3.50 Å long, and changing most at 3.50).", "With a least direct gap of only 1.99 eV in r²SCAN+rVV10, the Raman strengths are rough, and in our test a gap of 1.2 eV gave ZnO the wrong strongest line. They grow fast as a gap narrows, so any error in the gap shows in them, and a laser of 2.33 eV that is near the real gap, or above it, gives other strengths, by resonance.", "Polar modes are given at their transverse frequencies, with only the Raman area that is scattered within about 15 cm⁻¹ of those. Their longitudinal and oblique waves scatter at other frequencies, up to 253 cm⁻¹, and are left out of the lines, the total and the shares."]}, "run_times": {"this_property": ["r²SCAN+rVV10 finite-difference Γ-point phonons with their ground state (8 atoms, 4×4×4 k-mesh): 25 s on 16 vCPUs (AMD EPYC).", "r²SCAN DFPT permittivity and Born charges with their ground state (8 atoms, 4×4×4 k-mesh, further k-points of its own for the field's response): 21 s on 4 vCPUs (Intel Xeon 6975P-C).", "r²SCAN DFPT Raman tensors and χ⁽²⁾ with their ground state (8 atoms, 4×4×4 k-mesh, further k-points of its own for the field's response): 1.8 min on 16 vCPUs (AMD EPYC).", "Together these used 37 vCPU-minutes."]}}